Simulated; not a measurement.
{"formula": "CuGaSn", "space_group": "R-3m", "property": "optical response and colour of a metal", "method": {"name": "r²SCAN", "program": "dft", "known_error": "In our tests on 21 metals, its reflectance near 633 nm missed the measured one by 4 percentage points in the median, but by 19 to 28 in copper, TiN and AuAl₂, and in an earlier test by 38 in VN."}, "notes": ["The spectrum is that of independent particles, without local fields or spin–orbit coupling. The free electrons' damping isn't calculated, but taken as 0.1 eV. The transitions between bands are smeared by 0.1 eV, and their lifetimes, which would smooth peaks and dips, are left out.", "A reflectance is a flat surface's at normal incidence, and the colour is that of its mirror reflection in daylight. They and ε are means over polarisations. The film is free-standing and has that mean ε, and the sunlight is AM1.5G. The sphere is far smaller than the wavelength, and a value for a range is a mean over photon energy.", "r²SCAN puts the filled d bands of Cu too high, so any transitions from them begin too low, in a true metal by some tenths of an eV.", "The lowest plasmon is taken as the first energy at which ε₁ rises through zero with an ε₂ under 2, or under 5 if that zero is sharp. The strongest peak of energy loss can lie far higher. Over 8 eV ε₁ often grazes zero, so the plasmon can be many eV wide, and another zero could have counted. Its energy hasn't been tested against measurement.", "The remaining notes are on the crystal's structure and ground state.", "r²SCAN puts grey tin, the reference for Sn, about 0.1 eV per atom too far below white tin, the metal (against the real difference in Mehl et al., arXiv:2010.07168). So a metal's formation energy can be about 0.1 eV too high for each Sn atom, as our fit to measured intermetallics also finds, with a wide scatter. That changes its energy above the hull only where elemental Sn is a competing phase."], "structure": {"cell": {"a": 4.313, "c": 21.191}, "sites": [["Cu", "6c", 0, 0, 0.2453], ["Ga", "6c", 0, 0, 0.1289], ["Sn", "6c", 0, 0, 0.3798]], "relaxed_in": "r²SCAN", "starting_structure": "a calculated one from the Alexandria database"}, "values": {"unscreened_plasma_energy_of_free_electrons_eV": 7.86, "least_unscreened_plasma_energy_over_polarisations_eV": 7.76, "polarisation_of_plasmon_and_onset": "none, as they are those of the mean ε", "lowest_plasmon_eV": 14.28, "interband_onset_eV": null, "reflectance_percent": {"450 nm": 81, "550 nm": 82, "633 nm": 81, "650 nm": 80}, "permittivity_at_633_nm": {"ε1": -37, "ε2": 42}, "interband_ε2": {"0.5 eV": 43, "0.75 eV": 17, "1 eV": 13, "1.25 eV": 18, "1.5 eV": 41, "2 eV": 37, "3 eV": 7.2, "5 eV": 5.5}, "plasmonic_quality_−ε1/ε2_at_633_nm": 0.89, "colour_CIELAB": {"L*": 92, "a*": 0, "b*": 0, "C*": 0}, "sunlight_absorbed_by_an_opaque_piece_percent": 23, "daylight_through_a_10_nm_film_percent": 11, "width_of_hyperbolic_range_eV": 0.0, "absorption_of_a_small_sphere_in_water_um2_per_um3": {"400 to 700 nm": 6.9, "700 to 1350 nm": 3.3}, "mean_interband_ε2_from_800_to_2500_nm": 22}, "ground_state": {"method": "r²SCAN", "program": "dft", "energy_above_hull_meV_per_atom": 88, "magnetic_order": "none"}, "notes_on_the_results": {"notes": ["The free electrons' plasma energy is 7.86 eV (7.8 across c and 8.0 along c). The mean ε₁ first rises through zero at 1.31 eV, but with an ε₂ of 24 that is too damped to count as a plasmon. The lowest zero that is sharp, or has little loss, is the plasmon at 14.28 eV.", "Up to 8 eV, the mean ε₂ of the transitions between bands has local peaks of 71 at 1.7 eV and 10 at 3.6 eV. It is already over 1 at 0.3 eV, the lowest energy that is looked at, so no onset is given. A clear window, in which it stays under 1 just above the plasmon, is looked for only where the plasmon lies under 5 eV.", "At 633 nm, depending on the polarisation, it reflects 79% across c and 83% along c, a contrast of 4 points.", "Between 0.5 and 5 eV, a small sphere of it in water absorbs with its most prominent peak at 3.37 eV, where its cross-section for each volume is 35 μm² per μm³ and ε is −7.7 + 8.1i for the polarisation that absorbs most. By 5 eV that cross-section has risen further, to 94. The sphere's plasmon needs ε₁ near −3.5 and a small ε₂."]}, "run_times": {"this_property": ["r²SCAN single point with independent-particle optics (6 atoms, 500 k-points, 81 bands, k·p interpolation between the k-points): 86 s on 4 vCPUs (AMD EPYC)."]}}